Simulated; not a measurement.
{"formula": "HgCd7Te8", "space_group": "F-43m", "property": "surface energy and band edges", "of": {"face": "(1 1 0)", "termination": "half a plane of Cd4Te4, with HgCd3Te4 at 2.30 Å beneath it as cut"}, "method": {"name": "r²SCAN+rVV10 on a slab, with HSE06 for the band edges that are marked so", "program": "dft", "known_error": "In our tests on ten faces, ionisation energies were on average 0.4 eV off in HSE06 and 0.8 in r²SCAN, and up to 1.1 and 1.7 too low (MgO), and seven faces' affinities 0.3 and 0.4 eV off on average, and up to 0.9 and 1.2; the surface energy is untested."}, "notes": ["The cut leaves half of one plane on each side, and a face that ends in a whole plane can have very different values.", "The cut breaks 5.0 Cd–Te (2.82 Å) and 1.7 Hg–Te (2.83 Å) bonds per nm², for the two new faces together.", "The slab is bare and stoichiometric. A learned potential (PET-OMat) chose its cut and starting positions, from which r²SCAN+rVV10 relaxed it, with its middle held. A reconstruction may have been missed.", "The remaining notes are on the crystal's structure and ground state.", "Without spin–orbit coupling, a narrow gap in r²SCAN+rVV10 of a compound of Sb, Te, Hg or Tl can be too wide as well as too narrow.", "With spin–orbit coupling a gap in r²SCAN+rVV10 is usually too narrow, so it needn't be nearer the real one than the gap without."], "caution": "The crystal's structure or ground state is in some doubt; see the notes after the results.", "values": {"surface_energy_J_per_m2": 0.43, "ionisation_energy_eV": 5.6, "electron_affinity_eV": 4.74, "ionisation_energy_hse06_eV": 5.84, "electron_affinity_hse06_eV": 4.56, "gap_at_face_eV": 0.86, "tensile_surface_stress_averaged_over_directions_N_per_m": 0.2, "outer_atoms_move_out_from_slab_middle_A": {"Te": 0.18, "Cd": -0.65}}, "structure": {"cell": {"a": 13.037}, "sites": [["Hg", "4a", 0, 0, 0], ["Cd", "4b", 0.5, 0.5, 0.5], ["Cd", "24g", 0.0003, 0.25, 0.25], ["Te", "16e", 0.375, 0.375, 0.375], ["Te", "16e", 0.8747, 0.8747, 0.8747]], "relaxed_in": "r²SCAN+rVV10", "starting_structure": "an ordered model of a disordered alloy, made by putting other elements into a structure from the Materials Project or the Crystallography Open Database and relaxing it with the learned potential PET-OMat", "slab": {"atoms": 80, "thickness_A": 23.0, "surface_cell": {"a": 9.22, "b": 13.04, "gamma": 90.0}}}, "ground_state": {"method": "r²SCAN+rVV10", "program": "dft", "energy_above_hull_meV_per_atom": 2, "magnetic_order": "none"}, "notes_on_the_results": {"notes": ["The values leave out spin–orbit coupling, which takes the crystal's gap from 0.86 to 0.61 eV, and can move both band edges.", "Another cut of this face gives 0.36 J/m², as the mean of its two sides.", "The remaining notes are on the crystal's structure and ground state.", "The ground state's band edges weren't searched for again with spin–orbit coupling, so its gap with that may be too wide."]}, "run_times": {"this_property": ["The learned potential PET-OMat, first guess at the structure, which DFT may not use (16 atoms): 9 s on 4 vCPUs (AMD EPYC).", "The learned potential PET-OMat, screening and relaxations of candidate slabs, 4 runs (at most 128 atoms): from 37 s (1 face) to 3.0 min (7 faces) on 16 vCPUs, summing to 6.2 min.", "r²SCAN+rVV10 single point, 17 runs: from 26 s (32 atoms, 16 k-points, cell with vacuum) to 8.0 min (96 atoms, 18 k-points, cell with vacuum) on 16 vCPUs (AMD EPYC), summing to 41 min.", "r²SCAN+rVV10 single point, 5 runs: from 41 s (32 atoms, 4 k-points, cell with vacuum) to 80 s (16 atoms, 96 k-points) on 4 vCPUs (AMD EPYC), summing to 5.6 min.", "r²SCAN+rVV10 relaxation in a fixed cell, 6 runs (cell with vacuum): from 38 s (32 atoms, 9 k-points, 7 steps) to 4.6 min (80 atoms, 6 k-points, 7 steps) on 16 vCPUs (AMD EPYC), summing to 14 min.", "r²SCAN+rVV10 single point with band energies, 3 runs (cell with vacuum): from 68 s (48 atoms, 16 k-points, bands at 8 k-points) to 5.9 min (80 atoms, 12 k-points, bands at 12 k-points) on 16 vCPUs (AMD EPYC), summing to 12 min.", "r²SCAN+rVV10 single point with band energies, 2 runs (16 atoms, bands at 1 k-point): 14 s (3×3×3 k-mesh) and 19 s (4×4×4 k-mesh) on 4 vCPUs (AMD EPYC).", "HSE06 single point (16 atoms, 3×3×3 k-mesh): 31 s on 16 vCPUs (AMD EPYC).", "HSE06 single point, 2 runs (48 atoms, 4 k-points, cell with vacuum): 63 min to 2.3 h each on 32 vCPUs.", "HSE06 single point (32 atoms, 4 k-points, cell with vacuum): 24 min on 16 vCPUs (AMD EPYC).", "Together these used 135 vCPU-hours.", "These runs were for 6 cuts of its faces together."]}}